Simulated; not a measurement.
{"formula": "SrCaSn", "space_group": "Pnma", "property": "Seebeck coefficient against doping and temperature", "of": {"carriers": "electrons"}, "method": {"name": "Boltzmann equation at a constant relaxation time, on r²SCAN's bands with spin–orbit coupling", "program": "The DFT code and BoltzTraP2 26.3.1", "known_error": "In our tests on 18 doped crystals with gaps under 1 eV in r²SCAN, it missed 76 measured coefficients by 24 μV/K in the median, and nine in ten by under 100. Our checks add no k-points between the lines that a note describes, so a value can occasionally be off by several times what they show, above all where many bands cross near an edge, as in a supercell."}, "notes": ["The undoped values hang on the gap, and the coefficient above all on the assumption that electrons and holes have the same relaxation time. At 300 K they hold only for a perfect crystal, since a real one's defects can outnumber so few carriers.", "Each mass is that of one parabolic band with as many electrons and the same conductivity or Seebeck coefficient. Those are of the electrons alone, and count the undoped crystal's own among them.", "The values without an axis are for grains of all orientations side by side.", "While one sign of carrier conducts, the coefficient depends on how the relaxation time changes with energy, and not on its length. The second set of values has scattering in proportion to the density of states, which in doped crystals missed measurements by more, nearly always falling short, and sometimes had the wrong sign.", "Doping only moves the Fermi level in the static crystal's bands, which is crude at 10²¹ per cm³. Phonon drag and polarons are left out, and whether the crystal can be so doped or so heated isn't calculated."], "caution": "Some of these results are doubtful; see the notes after them.", "structure": {"cell": {"a": 8.455, "b": 5.17, "c": 9.609}, "sites": [["Sr", "4c", 0.0211, 0.25, 0.1821], ["Ca", "4c", 0.1488, 0.25, 0.5714], ["Sn", "4c", 0.2652, 0.25, 0.8916]], "relaxed_in": "r²SCAN", "starting_structure": "a measured one from the Crystallography Open Database"}, "values": {"net_doping_per_cm3": [1e+18, 1e+19, 1e+20, 1e+21], "seebeck_coefficient_microvolt_per_K": {"300 K": [-366, -179, -76, -43], "600 K": [-469, -298, -159, -83], "900 K": [-278, -366, -231, -115]}, "seebeck_coefficient_with_scattering_by_density_of_states_microvolt_per_K": {"300 K": [-319, -134, 12, -4], "600 K": [-396, -208, -37, 4], "900 K": [-309, -262, -93, 3]}, "seebeck_coefficient_by_axis_microvolt_per_K": {"a": {"300 K": [-378, -191, -91, -59], "600 K": [-419, -327, -192, -106], "900 K": [40, -320, -270, -136]}, "b": {"300 K": [-363, -176, -63, -43], "600 K": [-468, -283, -140, -78], "900 K": [-371, -362, -211, -105]}, "c": {"300 K": [-372, -188, -115, -28], "600 K": [-516, -338, -196, -74], "900 K": [-437, -420, -259, -117]}}, "conductivity_over_relaxation_time_1e18_per_ohm_m_s": {"300 K": [0.11, 1.0, 8.1, 41], "600 K": [0.092, 0.86, 6.9, 39], "900 K": [0.29, 0.7, 5.6, 36]}, "conductivity_over_relaxation_time_by_axis_1e18_per_ohm_m_s": {"a": {"300 K": [0.035, 0.35, 3.3, 25], "600 K": [0.037, 0.33, 3.0, 25], "900 K": [0.22, 0.35, 2.7, 23]}, "b": {"300 K": [0.24, 2.3, 17, 67], "600 K": [0.19, 1.8, 13, 63], "900 K": [0.49, 1.3, 10, 58]}, "c": {"300 K": [0.045, 0.44, 4.5, 32], "600 K": [0.045, 0.43, 4.2, 30], "900 K": [0.15, 0.41, 3.6, 27]}}, "undoped_seebeck_coefficient_microvolt_per_K": {"300 K": -392, "600 K": -270, "900 K": -231}, "undoped_seebeck_coefficient_with_scattering_by_density_of_states_microvolt_per_K": {"300 K": -831, "600 K": -450, "900 K": -304}, "undoped_seebeck_coefficient_by_axis_microvolt_per_K": {"a": {"300 K": 650, "600 K": 280, "900 K": 112}, "b": {"300 K": -932, "600 K": -502, "900 K": -353}, "c": {"300 K": -614, "600 K": -476, "900 K": -421}}, "undoped_conductivity_over_relaxation_time_1e18_per_ohm_m_s": {"300 K": 3.8e-05, "600 K": 0.023, "900 K": 0.26}, "undoped_conductivity_over_relaxation_time_by_axis_1e18_per_ohm_m_s": {"a": {"300 K": 3.6e-05, "600 K": 0.02, "900 K": 0.22}, "b": {"300 K": 6.4e-05, "600 K": 0.04, "900 K": 0.43}, "c": {"300 K": 1.4e-05, "600 K": 0.0097, "900 K": 0.13}}, "undoped_carriers_of_each_sign_per_cm3": {"300 K": 250000000000000.0, "600 K": 1.9e+17, "900 K": 3e+18}, "fermi_level_above_the_conduction_band_bottom_eV": {"300 K": [-0.05, 0.03, 0.17, 0.36], "600 K": [-0.15, -0.03, 0.13, 0.34], "900 K": [-0.21, -0.13, 0.06, 0.31]}, "conductivity_mass_in_electron_masses": {"300 K": [0.26, 0.27, 0.35, 0.68], "600 K": [0.32, 0.33, 0.41, 0.72], "900 K": [0.44, 0.45, 0.51, 0.79]}, "seebeck_mass_in_electron_masses": {"300 K": [0.37, 0.37, 0.57, 1.4], "600 K": [0.48, 0.5, 0.72, 1.5], "900 K": [0.74, 0.75, 0.9, 1.4]}, "highest_power_factor_over_relaxation_time_1e10_W_per_m_K2_s": {"300 K": 8.9, "600 K": 28, "900 K": 48}, "doping_at_that_power_factor_per_cm3": {"300 K": 4e+20, "600 K": 7e+20, "900 K": 8e+20}, "seebeck_coefficient_at_that_power_factor_microvolt_per_K": {"300 K": -62, "600 K": -96, "900 K": -127}, "with_a_coefficient_of_at_least_100_microvolt_per_K": {"highest_power_factor_over_relaxation_time_1e10_W_per_m_K2_s": {"300 K": 3.5, "600 K": 28}, "doping_at_that_power_factor_per_cm3": {"300 K": 2e+19, "600 K": 6e+20}, "seebeck_coefficient_at_that_power_factor_microvolt_per_K": {"300 K": -134, "600 K": -100}}, "gap_of_these_bands_eV": 0.56}, "ground_state": {"method": "r²SCAN", "program": "dft", "energy_above_hull_meV_per_atom": 0, "magnetic_order": "none"}, "notes_on_the_results": {"notes": ["The undoped crystal's own electrons and holes change the coefficient by 10 μV/K or more up to 10¹⁸ per cm³ at 600 K and up to 10¹⁹ at 900 K, and the second set's often at heavier doping and lower temperature too. Those values hang on the gap, and on giving electrons and holes the same relaxation time. r²SCAN usually makes a gap too narrow. HSE06 gives these bands a gap of 0.64 eV.", "The bands have a gap of 0.56 eV, against a gap of 0.60 eV without spin–orbit coupling.", "Within 0.3 eV of their bottom, the conduction bands have minima at Γ (one valley), at the zone-boundary point k = (0, 0.5, 0.5) (one valley, shared by 2 bands, 0.18 eV higher) and at a point near k = (0, 0.4, 0) (2 valleys, 0.24 eV higher). Here k is in the reciprocal axes of the conventional cell. Valleys with a barrier of under 15 meV between them count as one. Where two bands cross, the interpolation can make the crossing look like a valley.", "The sums count the calculated bands' states within 1.2 eV of the band edges, with BoltzTraP2's limit on the Fermi function's argument (fd._FD_XMAX) set to 60. For the second set, our script finds the mean squared velocity at each energy in bins of 0.005 meV, on up to eight randomly shifted k-meshes.", "BoltzTraP2 interpolated the bands from 644 k-points that symmetry leaves distinct, and misses further points near the edges by about 1 meV. The crystal's lattice planes lie up to 9.6 Å apart, so each k-point near a band edge was put on a line of 12 across the zone, at right angles to those planes. As a check, the sums were repeated with lines of half as many, and with a Fourier series that is smoother from one line to the next, each time with other random shifts. That changes the given tables of Seebeck coefficients and conductivities by 4% or less, with a coefficient's size taken as at least 86 μV/K and at most 500.", "The highest power factor is sought among the dopings of 10¹⁷ to 10²¹ per cm³ that give the coefficient the carriers' own sign, and leave the Fermi level within 0.5 eV of the gap. At 300 and 600 K its coefficient is under 100 μV/K in size, so the carriers' own conduction of heat would leave a poor thermoelectric.", "The remaining notes are on the crystal's structure and ground state.", "At its size, the gap in r²SCAN is typically 20 to 40% too narrow, by our tests, and can be under half the real one."]}, "run_times": {"this_property": ["r²SCAN+SOC single point with band energies, 6 runs (12 atoms, 54 k-points): from 21 s (bands at 24 k-points) to 3.4 min (bands at 218 k-points) on 16 vCPUs, summing to 9.2 min.", "BoltzTraP2, band interpolation and Boltzmann transport, 3 runs (12 atoms, 17 bands): from 19 s to 31 s (both of those: 644 irreducible k-points) on 4 vCPUs (AMD EPYC), summing to 78 s.", "BoltzTraP2, band interpolation and search for valleys (12 atoms, 17 bands, 215 irreducible k-points): 5 s on 4 vCPUs (AMD EPYC).", "Together these used 2.5 vCPU-hours."]}}